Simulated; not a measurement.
{"formula": "Rb2Bi2NpS6", "space_group": "C2/m", "property": "band gap", "method": {"name": "HSE06, without phonons or spin–orbit coupling", "program": "dft", "known_error": "We have no test on such magnets, and in our tests on four magnetic dioxides of actinides HSE06 missed the measured gap by 0.3 eV on average."}, "notes": ["Whether the gap is direct is judged in the zone of the magnetic cell, which is twice as large as the crystal's primitive cell and folds its bands.", "Spin–orbit coupling, which is left out, splits a partly filled f shell, and may change this gap markedly.", "The remaining notes are on the crystal's structure and ground state.", "A partly filled 5f shell has several states in r²SCAN, and a calculation can end in one that is up to 0.1 eV per atom above the lowest, with another gap and another ranking of the magnetic orders.", "The ground state's moments on neptunium are the spins alone, without the orbital moments that spin–orbit coupling brings. The real moments on neptunium, and their order, may be quite different, or they may vanish.", "r²SCAN puts the filled 5f levels of neptunium too high and the empty ones too low, so the real gap may be much wider than r²SCAN's.", "r²SCAN+rVV10 can choose the wrong magnetic order, or give one to a crystal that really has none."], "values": {"band_gap_eV": 2.31, "gap_type": "indirect, but nearly direct", "least_direct_gap_eV": 2.34, "band_gap_with_spin_orbit_eV": null}, "structure": {"cell": {"a": 7.05, "b": 12.177, "c": 8.133, "beta": 107.47}, "sites": [["Rb", "4g", 0, 0.1713, 0], ["Bi", "4h", 0, 0.3326, 0.5], ["Np", "2c", 0, 0, 0.5], ["S", "4i", 0.2505, 0, 0.3059], ["S", "8j", 0.2274, 0.1611, 0.6943]], "relaxed_in": "r²SCAN+rVV10", "starting_structure": "a calculated one from the Alexandria database"}, "ground_state": {"method": "r²SCAN+rVV10", "program": "dft", "energy_above_hull_meV_per_atom": 0, "band_gap_eV": 1.37, "band_gap_with_spin_orbit_eV": 1.26, "magnetic_order": "antiferromagnetic"}, "notes_on_the_results": {"notes": ["HSE06 with spin–orbit coupling isn't set up here for magnets. The change that the coupling makes in r²SCAN+rVV10 would leave a gap of 2.20 eV, but what it does to this partly filled shell there needn't hold in HSE06."]}, "run_times": {"this_property": ["HSE06 single point with band energies, 2 runs (22 atoms, 18 k-points, bands at 6 k-points, spin-polarised): 9.8 to 21 min each on 32 vCPUs.", "PBEsol+U single point, 2 runs (22 atoms, 4 k-points, spin-polarised): 48 to 56 s each on 4 vCPUs (Intel Xeon).", "PBEsol+U single point (22 atoms, 4 k-points, spin-polarised): 43 s on 16 vCPUs (Intel Xeon).", "PBEsol+U search for the lowest filling of the orbitals (22 atoms, 4 k-points, spin-polarised, light settings): 4.9 min on 4 vCPUs (Intel Xeon).", "Together these used 17 vCPU-hours."]}}